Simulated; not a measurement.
{"guest": "I", "face": "Ti₅Si₃(0001)", "about": "I in place of Ti, from the face inwards. That bears on whether it gathers at the face of a growing film of Ti5Si3, or is buried in it. The face was cut from the crystal with a = 7.44, c = 5.10 Å, with Si and Ti outermost. In r²SCAN+rVV10 a thinner clean slab has a lower magnetic state, which isn't used.", "method": "Plane-wave PAW DFT in VASP 6.6.1, with its usual datasets at 450 eV. rev-vdW-DF2 made the structures, from the proposals of the learned potential PET-MAD. RPBE, BEEF-vdW and r²SCAN+rVV10 are single points on those, with all lengths scaled to each one's own lattice. The face is an ideal one, in a small cell with no other defect, and energies are electronic unless they say otherwise. The slab is Ti28Si18, 12.8 Å thick with its lowest 16 atoms held, in a cell of 0.48 nm² by 26.3 Å. Its k-mesh is 3×3 for structures and 5×5 for energies, which are extrapolated from a Gaussian smearing of 0.2 eV, and have a dipole correction. The slab's runs have no spin, and each state was tested for a magnet from one start in rev-vdW-DF2. Against rev-vdW-DF2's, lengths are +1.1% in RPBE, +0.2% in BEEF-vdW, +0.0% in r²SCAN+rVV10. The guest is counted from HI less ½ H2, in the gas, and the atom that it replaces from solid Ti, which needn't be in equilibrium with this compound.", "search": "One Ti atom was replaced in each of 4 of its planes, which belong to 2 unlike sublattices. Energies are compared within each. At each site, PET-MAD relaxed 32 starts up to 1.5 Å off the site, and DFT the lowest one or two that stayed within 2.4 Å of it and left the other atoms on theirs. Any structure in which whole planes of the film had slid was set aside, even if lower, since these values are for the unfaulted film. The guest may be lower between the atoms, on top of the face, or where a neighbour has filled the site, none of which is sought here, and nor is any barrier.", "known_errors": ["Our check against measurements, mostly quoted ones, had only lone atoms in pure metals, with no halogen and only two on a lattice site. It added the interstitials' zero-point energies. For the deepest H's energy against the enthalpy of solution in the bulk, in 14 cases (H), rev-vdW-DF2 was off by a mean 0.11 eV (24% of their mean size), and by 21% in the changes between them, which met our mark. The first figure is 42% in RPBE, 52% in BEEF-vdW and 23% in r²SCAN+rVV10. For the face's state against the deepest, beside the enthalpy of segregation, in 15 cases (C, S, Si and H), rev-vdW-DF2 was off by a mean 0.29 eV (23% of their mean size), and by 56% in the changes between them, which missed our mark. The first figure is 25% in RPBE, 25% in BEEF-vdW and 30% in r²SCAN+rVV10. Those on a lattice site were off by 0.70 eV (50%) and 0.75 eV (79%), against measurements that we had marked beforehand as weak.", "In random samples, the differences between a case's states and tops moved by a mean 0.01 eV (1% of their mean size) and at most 0.10 eV, in 174 cases, with two more k-points each way in rev-vdW-DF2. Lone atoms' formation energies then moved by a mean 0.01 eV (1% of their mean size) and at most 0.14 eV, in 171 cases. The Bader charges' grid wasn't tested.", "Our DFT code, a second code with its own datasets, differed on the energies between states and tops by a mean 0.02 eV (1% of their mean size) and at most 0.14 eV, in 122 cases, and in r²SCAN+rVV10 by a mean 0.02 eV (1% of their mean size) and at most 0.15 eV, in 122 cases. It didn't repeat the formation energies.", "On lattice sites, a larger slab moved those differences in rev-vdW-DF2 by a mean 0.11 eV (13% of their mean size) and at most 0.53 eV, in 18 cases, and the formation energies by a mean 0.09 eV (5% of their mean size) and at most 0.59 eV, in 20 cases.", "Between the atoms, a larger slab moved those differences in rev-vdW-DF2 by a mean 0.08 eV (4% of their mean size) and at most 0.37 eV, in 9 cases, and the formation energies by a mean 0.05 eV (4% of their mean size) and at most 0.20 eV, in 9 cases.", "With three times the starts, on the same potential, 1 of 119 states and 1 of 15 tops were new or over 0.05 eV lower."], "sites": [{"site_under_the_outermost_atoms_Å": 0.2, "sublattice": "A", "outcome": "No minimum was found with the guest on that site. DFT's starts ended 2 with the guest over 2.4 Å from the site."}, {"site_under_the_outermost_atoms_Å": 1.1, "sublattice": "B", "the_guest_lies": "in the site", "formation_energy_eV": {"rev-vdW-DF2": 4.12, "RPBE": 4.88, "BEEF-vdW": 4.62, "r²SCAN+rVV10": 4.86, "range": "0.76 eV, 16% of their mean size", "signs": "agree"}, "energy_over_that_at_3.8_Å_eV": {"rev-vdW-DF2": -1.11, "RPBE": -1.04, "BEEF-vdW": -1.08, "r²SCAN+rVV10": -1.1, "range": "0.07 eV, 6% of their mean size", "signs": "agree"}, "in_rev-vdW-DF2": {"move_off_the_site_Å": 0.44, "height_over_the_clean_face's_outermost_atoms_Å": -0.69, "nearest_neighbours_Å": {"Si": [2.76, 2.76, 2.76, 3.1, 3.11, 3.11], "Ti": [2.84, 2.84, 2.84, 2.95]}, "bader_charge_e": -0.51, "largest_move_of_a_film_atom_Å": 0.39, "it_and_its_neighbours_Å": "I 0.00 0.00 -0.69; Si -2.55 -0.48 0.24; Si 1.70 -1.97 0.25; Si 0.86 2.45 0.25; Ti 2.74 0.59 -0.23; Ti -1.88 2.08 -0.23; Ti -0.86 -2.67 -0.23; Ti 0.00 0.00 -3.63; Si 2.34 -0.42 -2.68; Si -0.81 2.24 -2.68; Si -1.54 -1.82 -2.68"}}, {"site_under_the_outermost_atoms_Å": 3.8, "sublattice": "B", "the_guest_lies": "in the site", "formation_energy_eV": {"rev-vdW-DF2": 5.23, "RPBE": 5.93, "BEEF-vdW": 5.7, "r²SCAN+rVV10": 5.96, "range": "0.73 eV, 13% of their mean size", "signs": "agree"}, "in_rev-vdW-DF2": {"move_off_the_site_Å": 0.27, "height_over_the_clean_face's_outermost_atoms_Å": -3.71, "nearest_neighbours_Å": {"Ti": [2.58, 2.63, 2.92, 2.94, 2.96], "Si": [2.68, 2.79, 2.83, 2.85, 2.88, 2.98]}, "bader_charge_e": -0.62, "largest_move_of_a_film_atom_Å": 0.38, "it_and_its_neighbours_Å": "I 0.00 0.00 -3.71; Ti 0.15 0.23 -6.28; Ti 0.16 0.28 -1.10; Si -1.56 -1.65 -2.29; Si -2.28 -0.19 -5.30; Si 1.70 -1.65 -5.27; Si 2.54 -0.22 -2.45; Si -0.65 2.51 -2.47; Ti -0.78 -2.46 -5.07; Ti 1.01 -2.49 -2.52; Ti -2.63 0.78 -2.60; Si 0.98 2.43 -5.13"}}, {"site_under_the_outermost_atoms_Å": 5.1, "sublattice": "A", "the_guest_lies": "beside or over the vacancy, rather than in it", "formation_energy_eV": {"rev-vdW-DF2": 3.28, "RPBE": 4.07, "BEEF-vdW": 3.84, "r²SCAN+rVV10": 3.85, "range": "0.79 eV, 21% of their mean size", "signs": "agree"}, "in_rev-vdW-DF2": {"move_off_the_site_Å": 1.47, "height_over_the_clean_face's_outermost_atoms_Å": -4.1, "nearest_neighbours_Å": {"Ti": [2.63, 2.63, 2.64, 2.64, 2.86], "Si": [2.91, 2.91, 3.16]}, "bader_charge_e": -0.75, "largest_move_of_a_film_atom_Å": 0.55, "it_and_its_neighbours_Å": "I 0.00 0.00 -4.10; Ti -1.72 -1.68 -5.18; Ti -1.72 1.68 -5.18; Ti 0.39 1.69 -2.12; Ti 0.39 -1.69 -2.11; Ti -2.40 0.00 -2.55; Si 0.76 -2.59 -5.18; Si 0.76 2.59 -5.18; Si 2.50 0.00 -2.16"}}], "doubts": ["Some of these results are doubtful; see the notes after them."], "notes_on_the_results": {"doubts": ["The state at 1.1 Å isn't the lowest that was found. A structure with one of the film's atoms moved by over 1.5 Å lies 5.38 eV lower, in rev-vdW-DF2 on the structures' mesh, and such structures weren't sought for themselves.", "The state at 5.1 Å has a whole plane of the film shifted sideways by 0.3 Å, so its energy may depend on the slab's size."]}, "run_times": ["rev-vdW-DF2 single points on a crystal at several volumes in VASP, 2 runs (2 to 16 atoms): 539 to 1,258 s each on 16 vCPUs (AMD EPYC, Intel Xeon).", "RPBE single points on a crystal at several volumes in VASP, 2 runs (2 to 16 atoms): 63 to 595 s each on 16 vCPUs (AMD EPYC).", "BEEF-vdW single points on a crystal at several volumes in VASP, 2 runs (2 to 16 atoms): 542 to 1,285 s each on 16 vCPUs (AMD EPYC, Intel Xeon).", "r²SCAN+rVV10 single points on a crystal at several volumes in VASP, 2 runs (2 to 16 atoms): 160 to 1,272 s each on 16 vCPUs (AMD EPYC, Intel Xeon).", "a search with the learned potential PET-MAD, 5 runs (46 atoms): 36 to 76 s each on 16 vCPUs (AMD EPYC, Intel Xeon).", "rev-vdW-DF2 relaxation of a slab in VASP, with the learned potential PET-MAD choosing the steps, 9 runs (46 atoms): 497 to 2,449 s each on 16 vCPUs (AMD EPYC, Intel Xeon).", "rev-vdW-DF2 single point on a slab in VASP, with Bader's charges by critic2, 5 runs (46 atoms): 752 to 1,152 s each on 16 vCPUs (AMD EPYC, Intel Xeon).", "RPBE, BEEF-vdW and r²SCAN+rVV10 single points on a slab in VASP, 4 runs (46 atoms): 2,266 to 4,624 s each on 16 vCPUs (AMD EPYC, Intel Xeon).", "rev-vdW-DF2 test for spin in VASP, 4 runs (46 atoms): 1,263 to 6,282 s each on 16 vCPUs (AMD EPYC, Intel Xeon).", "rev-vdW-DF2 relaxation of a molecule, and its single points in four functionals, in VASP, 2 runs (2 atoms): 132 to 291 s each on 16 vCPUs (AMD EPYC, Intel Xeon)."]}